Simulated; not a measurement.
{"formula": "PbAl3(BO3)4", "space_group": "R32", "property": "band gap", "method": {"name": "HSE06, without phonons or spin–orbit coupling", "program": "dft", "known_error": "In our tests HSE06 left no gap in two magnets that are measured to have one of about 1 eV or more."}, "notes": ["The calculation keeps the crystal's symmetry, so it could miss a gap that needs orbitals or charges to order, or atoms to pair.", "The remaining notes are on the crystal's structure and ground state.", "Without a U, r²SCAN can turn an insulating oxide or halide with moments into a metal.", "r²SCAN can give a metal moments that are too large, or that the real one lacks, and can choose the wrong order."], "caution": "The crystal's structure or ground state is in some doubt; see the notes after the results.", "values": {"band_gap_eV": 0.0, "sizes_of_the_largest_moments_within_atomic_spheres_μB": {"Pb": 0.19}}, "structure": {"cell": {"a": 9.355, "c": 7.242}, "sites": [["Pb", "3a", 0, 0, 0], ["Al", "9d", 0.5578, 0, 0], ["B", "3b", 0, 0, 0.5], ["B", "9e", 0.4435, 0, 0.5], ["O", "9e", 0.5907, 0, 0.5], ["O", "9e", 0.8517, 0, 0.5], ["O", "18f", 0.0344, 0.2224, 0.1906]], "relaxed_in": "r²SCAN", "starting_structure": "a calculated one from the Alexandria database"}, "ground_state": {"method": "r²SCAN", "program": "dft", "energy_above_hull_meV_per_atom": 21, "band_gap_eV": 0.0, "band_gap_with_spin_orbit_eV": 0.0, "magnetic_order": "ferromagnetic", "kind_of_order_is_decided_in_this_method": false}, "notes_on_the_results": {"notes": ["It isn't counted as a half-metal in HSE06: the majority spin has a gap of 6.18 eV, but the Fermi level lies at or beyond its lower edge.", "The remaining notes are on the crystal's structure and ground state.", "The magnetic order is undecided, since no order with opposed spins was tried.", "The ground state's Fermi level lies about 0.6 eV below a gap of about 5.0 eV, with 1 hole between them for every 20 atoms.", "By the formula's charges, its Pb has a partly filled s shell, so in the real crystal those ions may split into two valences, and have no moments. In our tests the lowest forms of BaBiO₃, SrBiO₃ and BiO₂ had two Bi sites and no moments."]}, "run_times": {"this_property": ["HSE06 single point with band energies (20 atoms, 100 k-points, bands at 4 k-points, spin-polarised): 1.9 min on 16 vCPUs (Intel Xeon)."]}}